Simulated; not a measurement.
{"title": "Cl• breaking the last Ge–Ge back bond of (*Ge)GeF₃, on Ge(111), with one F on each top Ge atom (after 2 F₂)", "sort": "a radical's attack on the last back bond", "process": "chemical etching, by neutral molecules or atoms in a vacuum, with no ions, light or solvent", "equation": "(*Ge)GeF₃ + Cl(g) → *Ge• + GeClF₃(g)", "notation": "A star marks an atom that is bound to the rest of the solid, a dot a dangling bond, and (g) one molecule or atom in the gas.", "surface": "Ge(111), with one F on each top Ge atom. It was made from the H-ended face, with F in place of each H. The surface had already been through (*Ge)₃GeF + F₂(g) → (*Ge)₂GeF₂ + *GeF. Then came (*Ge)₂GeF₂ + F₂(g) → (*Ge)GeF₃ + *GeF. Each earlier step gave the lowest such product that a search found, whatever its barrier. A freer search of one of those steps ended with another bond broken, and the search for this step didn't start from that form, whatever its energy.", "molecules": ["Cl, chlorine atom"], "series": [{"series": "A radical breaks one of a surface atom's bonds (the surface: Ge(111), with one F on each top Ge atom; the site: 1; the bond: to *Ge (a back bond); the atom's end groups: F₃; the atom's bonds to the solid: 1; the atom that the radical attacks: the reacting one; the earlier steps: 2 × F₂)", "what_changes": "the etchant", "here": "Cl"}, {"series": "A radical breaks one of a surface atom's bonds (the etchant: Cl; the atom's end groups: F₃; the atom's bonds to the solid: 1; the atom that the radical attacks: the reacting one; the earlier steps: 2 × F₂; the kind of bond: one to the solid)", "what_changes": "the surface and its site", "here": "Ge(111), with one F on each top Ge atom; site 1; (*Ge)GeF₃; bond to *Ge (a back bond)"}, {"series": "A radical breaks one of a surface atom's bonds (the etchant: Cl; the surface: Ge(111), with one F on each top Ge atom; the site: 1; the atom's end groups at first: F; the atom that the radical attacks: the reacting one; the kind of bond: one to the solid; the earlier steps' gas: F₂)", "what_changes": "the number of earlier steps on that atom", "here": "2, (*Ge)GeF₃, bond to *Ge (a back bond)"}], "method": {"slab": "The slab was cut from the bulk crystal, with 3 bilayers and an H-capped back. The lowest bilayer and its H are held. For this record DFT relaxed all but the 27 held atoms of the slab's 76 (Ge₅₄H₉F₁₃), in a periodic cell of 12.00 by 12.00 Å at 120° (1.25 nm²) that is 25 Å high.", "dft": "Plane-wave PAW DFT, with a cutoff of 570 eV (around which the plane waves fade out), a 2×2 mesh of k-points shifted from Γ by 0.5 and 0.5 of a step, Gaussian smearing of 0.01 eV and a dipole correction. Each gas is one molecule in a box, at the same cutoff. Structures were converged on r²SCAN+rVV10's own forces, to 0.03 eV/Å unless a doubt says otherwise, by our optimiser, in which a learned potential only chooses the next point. Each energy is then a single point with a search for lower electronic states, magnetic ones included. The values in HSE06-D3(BJ), rev-vdW-DF2 and RPBE are such single points on r²SCAN+rVV10's structures, and not those methods' own minima or saddles. RPBE has no dispersion term, so can put a state that dispersion binds, as it does a large adsorbed molecule, far too high.", "search": "Paths were searched with the potential PET-MAD (PET-MAD-S 1.6, learned from r²SCAN without spin), with D3(BJ) added. From 1 choice of reacting atoms it relaxed 80 poses with the bonds half made, tried to climb from 2 of them to saddles, and drove the bonds from 26 other starts, and found 0 paths. One of the lowest paths was then tried in DFT. A path, or another reaction altogether, may exist. Beside those counts, a second search from 21 new starts, with another learned potential, offered DFT one further path. Paths that begin after some other reaction were refused. That was so for 19 of the first search's tries, so another reaction may come first. The lowest product was also sought by a second search, from new starts. In a further try DFT led the etchant to the bond along 5 open lines, which PET-MAD had helped to choose. On a line, one of the etchant's atoms was held near points 0.2 Å apart while the rest relaxed roughly, and was then let go. Saddles were sought freely from the humps of any line that ended as asked. Of 5 starts, 3 gave the step's new bonds with no other change, and 2 took the etchant to another atom or bond. That gave no whole path that could be used.", "zero_point_terms": "They are harmonic, from the vibrations of 9 atoms at and around the reacting bonds, with all the others held.", "warnings": "The optimiser's points go through the program's interface for dynamics, which can warn of a trajectory's energy whenever the search jumps to an unrelated structure. A real change of electronic state at a given structure shows against its single point, and is then listed as a doubt."}, "known_errors": ["For five abstractions of H from silanes and germane by H or Br atoms in the gas, whose measured activation energies are 0.03 to 0.22 eV, r²SCAN+rVV10 and HSE06-D3(BJ) gave no barrier, and CCSD(T) on r²SCAN+rVV10's paths was 67% too low, so all missed our mark. The highest step of one atom's removal didn't predict the measured activation energies of eight whole etches of Si and SiO₂, and missed our mark. Three of those, all by halogens or their atoms, had a stage for which no path to a stable product was found, and the other five were off by 0.8 eV on average (about 80%).", "In a random 44 steps with a whole barrier, a harder search from another seed moved that by a mean 0.04 eV (3%), and lowered no highest saddle by over 0.05 eV, but in two it found only a barrier 0.3 or 0.5 eV (5 or 48%) higher. Of eight with a partial or stray path, it lowered one by 1.05 eV (75% of those barriers' mean). Of 11 with no barrier, it gave a saddle in one. ", "Energies are electronic ones, extrapolated to no smearing, with no zero-point, thermal or entropy terms and no spin–orbit coupling. They hold for this slab and coverage, and the slab's size wasn't varied for this case.", "A surface that earlier steps prepared may not be in its lowest form. ", "So the lack of a path doesn't show that this step is hard.", "The earlier steps leave the group in a pit, where its neighbours' new atoms can press on it, and its leaving relieves that strain. "], "doubts": ["Semilocal DFT spreads an unpaired electron too widely, which usually lowers a radical's barriers, and can remove them.", "Spin–orbit coupling is left out. It lowers a free halogen atom more than a bound one, so energies from the gas are too low, slightly for Cl and most for I.", "In the surface before the step F76 lies 2.4 Å under Ge46, where it may not get directly from the gas.", "Some of these results are doubtful; see the notes after them."], "reacting_bonds": {"mechanism_searched": "The radical binds to the reacting Ge atom, and the bond parts. An attack on the bond's other atom is another step.", "where_the_product's_search_began": "directly", "bonds_to_form": ["Ge46–Cl77"], "bonds_to_break": ["Ge46–Ge37"]}, "outcome": "No path for this step was found, so the barrier is unknown. The search ended thus: “The etchant had already reacted where the path began.” The product is the lowest that a separate search with the potential found, relaxed by DFT. One line along which DFT led the etchant did end with the step's bonds made and parted, though it gave no saddle that leads there. In r²SCAN+rVV10 its rough points rose by up to 0.11 eV, and its top lay at -0.01 eV from the reactants apart. So from that line's start the barrier is probably no higher than that rise.", "values": [{"quantity": "barrier", "definition": "No path was found.", "eV": null}, {"quantity": "reaction energy", "definition": "The energy of the products apart less that of the reactants apart. It's negative where the step releases energy.", "eV": {"r²SCAN+rVV10": -1.82, "HSE06-D3(BJ)": -1.92, "rev-vdW-DF2": -1.97, "RPBE": -2.78}, "agreement": "The slab's 3 methods with dispersion agree on the sign, and span 0.15 eV, or 8% of r²SCAN+rVV10's value. RPBE, without dispersion, has the same sign as r²SCAN+rVV10.", "zero_point_term_to_add_eV": {"r²SCAN+rVV10": 0.01}}], "notes": ["rev-vdW-DF2's values are less sure, since the program warned of the surface after the step (changed spin)."], "states": {"about": "All of these are r²SCAN+rVV10's, unless a key names another method. An atom's number is its place in the cell, and a bonded neighbour is any atom within about 1.3 times the sum of the covalent radii, which at a saddle can be a mere contact. Bader's charges are left out where their basins were doubtful, and on a slab with covalent bonds between like atoms, where their signs can mislead. Löwdin's are on another scale, and are too positive by the electrons that their orbitals miss, as their mean shows. Atoms' moments are Hirshfeld's. A slab's gap and edges are those of the whole thin slab at its k-points, surface states and underside included, so they aren't the material's own. Those points omit Γ, so they can overstate even the slab's gap, and serve only to compare states. Where a molecule has no bound empty level, its LUMO is a state of its box. The dipole is the whole cell's, and is positive where its positive end is on top.", "in_order": [{"state": "the surface before the step", "is": "a minimum", "lengths_Å": {"Ge46–Ge37": 2.46}, "bonded_neighbours_Å": {"Ge37": "Ge47 2.42, Ge52 2.43, Ge46 2.46, Ge28 2.54", "Ge46": "F64 1.70, F73 1.73, F75 1.74, Ge37 2.46"}, "loewdin_charges_e": {"Ge37": -0.01, "Ge46": 1.5, "mean of all atoms": 0.03}, "gap_eV": {"r²SCAN+rVV10": 1.49, "HSE06-D3(BJ)": 1.86}, "band_edges_from_the_vacuum_eV": {"r²SCAN+rVV10": {"highest_filled": -7.62, "lowest_empty": -6.13}, "HSE06-D3(BJ)": {"highest_filled": -7.94, "lowest_empty": -6.08}}, "dipole_e_Å": -2.01}, {"state": "the arriving gas", "is": "an atom of Cl", "bonded_neighbours_Å": {"Cl77": "none"}, "loewdin_charges_e": {"Cl77": 0.01, "mean of all atoms": 0.01}, "moments_muB": {"molecule": 1.0, "Cl77": 1.0}}, {"state": "the surface after the step", "is": "a minimum", "bonded_neighbours_Å": {"Ge37": "Ge47 2.42, Ge52 2.44, Ge28 2.45"}, "loewdin_charges_e": {"Ge37": 0.08, "mean of all atoms": 0.03}, "moments_muB": {"cell": 1.0, "Ge37": 0.47}, "gap_eV": {"r²SCAN+rVV10": 0.67, "HSE06-D3(BJ)": 1.02}, "band_edges_from_the_vacuum_eV": {"r²SCAN+rVV10": {"highest_filled": -7.33, "lowest_empty": -6.66}, "HSE06-D3(BJ)": {"highest_filled": -7.62, "lowest_empty": -6.59}}, "dipole_e_Å": -1.84}, {"state": "the leaving gas", "is": "a molecule of GeClF₃", "lengths_Å": {"Ge46–Cl77": 2.08}, "bonded_neighbours_Å": {"Ge46": "F64 1.69, F73 1.69, F75 1.69, Cl77 2.08", "Cl77": "Ge46 2.08"}, "loewdin_charges_e": {"Ge46": 1.79, "Cl77": -0.17, "mean of all atoms": 0.05}, "homo_lumo_gap_eV": {"r²SCAN+rVV10": 6.7, "HSE06-D3(BJ)": 7.78}}]}, "structures": {"about": "Positions in Å of the reacting groups and the atoms that hold them, with the vacuum along +z. The minima and saddles are r²SCAN+rVV10's. The slab is periodic in its plane, so two bonded atoms may be printed a cell apart.", "the surface before the step": "Ge28 2.05 8.03 11.75; Ge37 1.82 8.09 14.28; Ge46 3.15 7.31 16.20; Ge47 1.96 10.44 14.85; Ge52 -0.28 7.01 14.84; F64 2.43 7.90 17.63; F73 3.35 5.62 16.53; F75 4.77 7.94 16.31", "the surface after the step": "Ge28 2.01 8.07 11.66; Ge37 2.08 7.97 14.11; Ge47 2.17 10.28 14.82; Ge52 -0.05 7.00 14.80"}, "notes_on_the_results": {"doubts": ["One of the potential's lowest adsorbed complexes reacted as DFT relaxed it, by this step or another, so there may be a way with no barrier."]}, "run_times": ["r²SCAN+rVV10 relaxation, with the learned potential PET-MAD choosing the steps, 14 runs (72 to 77 atoms): 61 to 3,544 s each on 16 vCPUs (AMD EPYC, Intel Xeon, Intel Xeon 6975P-C).", "r²SCAN+rVV10 single point, with a search for lower electronic states, 17 runs (72 to 77 atoms): 125 to 475 s each on 16 vCPUs (AMD EPYC, AMD EPYC 9755, Intel Xeon, Intel Xeon 6975P-C).", "search for the lowest product with the learned potential PET-MAD and D3(BJ), 4 runs (74 to 77 atoms): 140 to 456 s each on 16 vCPUs (AMD EPYC, Intel Xeon).", "r²SCAN+rVV10 relaxation of a molecule in the DFT code, with the learned potential PET-MAD choosing the steps, 4 runs (1 to 5 atoms): 16 to 77 s each on 8 vCPUs (AMD EPYC, Intel Xeon).", "r²SCAN+rVV10 single point of a molecule in the DFT code, with a search for lower electronic states, 4 runs (1 to 5 atoms): 18 to 131 s each on 8 vCPUs (AMD EPYC, AMD EPYC 9755).", "relaxations with the learned potential PET-MAD and D3(BJ) (76 atoms): 165 s on 8 vCPUs (AMD EPYC).", "search for the step's paths with the learned potential PET-MAD and D3(BJ), 2 runs (77 atoms): 746 to 2,588 s each on 16 vCPUs (AMD EPYC, Intel Xeon).", "starts for a second search with the learned potential PET-MAD and D3(BJ), 2 runs (77 atoms): 132 to 162 s each on 8 vCPUs (AMD EPYC, Intel Xeon).", "searches for saddles and their ends with a learned potential, and not DFT, 2 runs (77 atoms): 47 to 76 s each on one shared H100.", "single points on a second search's paths with the learned potential PET-MAD and D3(BJ), 2 runs (77 atoms): 42 to 52 s each on 4 vCPUs (AMD EPYC, Intel Xeon).", "r²SCAN+rVV10 search for saddles and their ends in the DFT code, with the learned potential PET-MAD choosing the steps, 2 runs (77 atoms): 7,242 to 12,214 s each on 16 vCPUs (Intel Xeon, Intel Xeon 6975P-C).", "first guesses at the step's saddles with the learned potential PET-MAD and D3(BJ) (77 atoms): 265 s on 16 vCPUs (AMD EPYC).", "relaxations with a learned potential, and not DFT (72 atoms): 4 s on one shared H100.", "checks of the proposed structures with the learned potential PET-MAD and D3(BJ) (77 atoms): 53 s on 8 vCPUs (AMD EPYC).", "rev-vdW-DF2 single point of a molecule in the DFT code, with a search for lower electronic states, 2 runs (1 to 5 atoms): 25 to 84 s each on 8 vCPUs (AMD EPYC).", "RPBE single point of a molecule in the DFT code, with a search for lower electronic states, 2 runs (1 to 5 atoms): 17 to 26 s each on 8 vCPUs (AMD EPYC).", "HSE06-D3(BJ) single point of a molecule in the DFT code, with a search for lower electronic states, 2 runs (1 to 5 atoms): 32 to 34 s each on 8 vCPUs (AMD EPYC).", "rev-vdW-DF2 single point, with a search for lower electronic states, 3 runs (72 to 76 atoms): 93 to 200 s each on 16 vCPUs (AMD EPYC, Intel Xeon).", "RPBE single point, with a search for lower electronic states, 3 runs (72 to 76 atoms): 112 to 232 s each on 16 vCPUs (AMD EPYC, AMD EPYC 9755, Intel Xeon).", "HSE06-D3(BJ) single point, with a search for lower electronic states, 2 runs (72 to 76 atoms): 24 to 28 s each on one H100.", "r²SCAN+rVV10 force constants by finite differences in the DFT code, 6 runs (72 to 77 atoms): 503 to 2,439 s each on 16 vCPUs (AMD EPYC, AMD EPYC 9755, Intel Xeon, Intel Xeon 6975P-C).", "r²SCAN+rVV10 force constants by finite differences in the DFT code, 2 runs (1 to 5 atoms): 99 to 103 s each on 8 vCPUs (AMD EPYC).", "HSE06-D3(BJ) single point, with a search for lower electronic states (76 atoms): 1,566 s on 16 vCPUs (Intel Xeon).", "rev-vdW-DF2 single points on 3 structures in the DFT code, with a search for lower electronic states (77 atoms): 666 s on 16 vCPUs (AMD EPYC 9755).", "RPBE single points on 3 structures in the DFT code, with a search for lower electronic states (77 atoms): 672 s on 16 vCPUs (AMD EPYC 9755).", "HSE06-D3(BJ) single points on 3 structures in the DFT code, with a search for lower electronic states (77 atoms): 83 s on one H100.", "search for open lines to the bond with the learned potential PET-MAD and D3(BJ) (77 atoms): 993 s on 16 vCPUs (AMD EPYC).", "r²SCAN+rVV10 search for a direct attack in the DFT code, with the learned potential PET-MAD choosing the steps, 5 runs (77 atoms): 3,991 to 17,074 s each on 16 vCPUs (Intel Xeon 6975P-C)."]}